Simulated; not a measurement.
{"formula": "Sr2ZnO3", "space_group": "Immm", "property": "infrared spectrum", "method": {"name": "r²SCAN, from the harmonic vibrations at Γ and the Born charges", "program": "dft", "known_error": "In our tests of r²SCAN on 200 measured infrared and Raman lines of 41 crystals, half of the frequencies were within 1.6% and nine in ten within 7%, soft ones worst, but no intensity was compared with a measurement."}, "notes": ["By symmetry, the optical modes are 2Ag + 2B2g + 2B3g, seen in Raman spectra alone; and 3B1u + 3B2u + 3B3u, seen in infrared spectra alone.", "Only a few kinds of bond are examined in naming a mode's motion, so it may also stretch others.", "The lines are at their harmonic, transverse frequencies, and a negative one is imaginary. Stability away from Γ wasn't calculated. Intensities are areas, averaged over directions and for a mole of the formula as it's written. A relative one has the largest as 100, and is null where symmetry forbids the line. Brackets give the direction of the field that is absorbed. Only the main shares of the kinetic energy are given.", "The remaining notes are on the crystal's structure and ground state.", "The gap of an oxide of Zn, Cd, In or tetravalent Sn in r²SCAN is often half the real one."], "caution": "Some of these results are doubtful; see the notes after them.", "structure": {"cell": {"a": 3.478, "b": 3.977, "c": 12.941}, "sites": [["Sr", "4i", 0, 0, 0.3501], ["Zn", "2a", 0, 0, 0], ["O", "2d", 0.5, 0, 0.5], ["O", "4i", 0, 0, 0.1571]], "relaxed_in": "r²SCAN", "starting_structure": "a calculated one from the Open Quantum Materials Database"}, "values": {"infrared_active_lines": 9, "strongest_line_cm-1": null, "as_calculated_for_the_unstable_structure": {"strongest_line_cm-1": 307, "its_intensity_km_per_mol": 1054, "total_intensity_km_per_mol": 3424, "highest_polar_longitudinal_frequency_cm-1": 593, "lines": [{"frequency_cm-1": -69, "symmetry": "B3u (∥ a)", "relative_intensity": 5, "raman_active": false, "kinetic_energy": "O 99%"}, {"frequency_cm-1": 112, "symmetry": "B2g", "relative_intensity": null, "raman_active": true, "kinetic_energy": "Sr 93%"}, {"frequency_cm-1": 130, "symmetry": "B3g", "relative_intensity": null, "raman_active": true, "kinetic_energy": "Sr 99%"}, {"frequency_cm-1": 146, "symmetry": "B3u (∥ a)", "relative_intensity": 7, "raman_active": false, "kinetic_energy": "Zn 64%, Sr 33%"}, {"frequency_cm-1": 167, "symmetry": "B2u (∥ b)", "relative_intensity": 12, "raman_active": false, "kinetic_energy": "Zn 49%, Sr 38%"}, {"frequency_cm-1": 182, "symmetry": "B2g", "relative_intensity": null, "raman_active": true, "kinetic_energy": "O 93%"}, {"frequency_cm-1": 197, "symmetry": "Ag", "relative_intensity": null, "raman_active": true, "kinetic_energy": "Sr 99%"}, {"frequency_cm-1": 205, "symmetry": "B1u (∥ c)", "relative_intensity": 10, "raman_active": false, "kinetic_energy": "Zn 53%, Sr 37%"}, {"frequency_cm-1": 251, "symmetry": "B3u (∥ a)", "relative_intensity": 63, "raman_active": false, "kinetic_energy": "O 81%"}, {"frequency_cm-1": 269, "symmetry": "B2u (∥ b)", "relative_intensity": 90, "raman_active": false, "kinetic_energy": "O 78%, Zn 21%"}, {"frequency_cm-1": 302, "symmetry": "B3g", "relative_intensity": null, "raman_active": true, "kinetic_energy": "O 99%"}, {"frequency_cm-1": 307, "symmetry": "B1u (∥ c)", "relative_intensity": 100, "raman_active": false, "kinetic_energy": "O 75%, Zn 23%", "motion": "stretches Zn–O"}, {"frequency_cm-1": 445, "symmetry": "B1u (∥ c)", "relative_intensity": 15, "raman_active": false, "kinetic_energy": "O 99%", "motion": "stretches Zn–O"}, {"frequency_cm-1": 456, "symmetry": "Ag", "relative_intensity": null, "raman_active": true, "kinetic_energy": "O 99%", "motion": "stretches Zn–O"}, {"frequency_cm-1": 531, "symmetry": "B2u (∥ b)", "relative_intensity": 24, "raman_active": false, "kinetic_energy": "O 93%", "motion": "stretches Zn–O"}]}}, "ground_state": {"method": "r²SCAN", "program": "dft", "energy_above_hull_meV_per_atom": 90, "magnetic_order": "none"}, "notes_on_the_results": {"notes": ["The second strongest line, at 269 cm⁻¹, is 90% as strong as the strongest, so a small error could make them change places. No line or strength counts as a value, since the structure is unstable.", "The Born charges, as means over directions and each element's atoms, are 2.41 for Sr, 1.91 for Zn and −2.25 for O. A line's dipole needn't follow from the mean Born charges, since their principal values run from 0.61 to 2.71 for Zn and from −2.75 to −1.70 for O.", "An imaginary frequency means that in r²SCAN the crystal would distort along that vibration. Moving the atoms along the vibration at 69i cm⁻¹ would lower the space group to Imm2.", "The remaining notes are on the crystal's structure and ground state.", "Another structure of this formula, one built by analogy with a form of Sr₂ZnS₃, in space group Pnma, lies 85 meV per atom below the crystal."]}, "run_times": {"this_property": ["r²SCAN DFPT Γ-point phonons, permittivity and Born charges with their ground state (6 atoms, 243 k-points, further k-points of its own for the field's response): 27 s on 16 vCPUs (Intel Xeon)."]}}